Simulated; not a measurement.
{"formula": "CrPSe4", "space_group": "C2/m", "property": "electric field gradients and quadrupole couplings", "method": {"name": "r²SCAN+rVV10", "program": "dft", "known_error": "In our tests on 74 crystals, none a known magnet or with a U, 83 quadrupole couplings lay typically 10% from the measured ones, but small ones can be far off, and in four salts with nearly degenerate d orbitals Fe's Mössbauer splittings were mostly 1.6 to 3 times too large."}, "notes": ["The gradients are for atoms at rest. Vzz is the tensor's principal value of largest size. A coupling is the size of eQVzz/h, for the isotope's tabulated quadrupole moment Q (Stone, IAEA, INDC(NDS)-0833, 2021). A site's number counts its element's sites in the structure's order.", "The gradients are those of the magnetic state, whose order, uneven filling of the orbitals or slight distortion can give a site a gradient or an asymmetry that the structure's symmetry forbids. Where it makes a site's atoms differ, the largest is given. An NQR line leaves out the hyperfine field of that order, which would split it.", "The remaining notes are on the crystal's structure and ground state.", "Without a U, the gap in r²SCAN+rVV10 of a compound with moments on an open d shell can be several times too narrow.", "r²SCAN+rVV10 can choose the wrong magnetic order, or give one to a crystal that really has none."], "structure": {"cell": {"a": 11.559, "b": 7.596, "c": 6.42, "beta": 91.39}, "sites": [["Cr", "4g", 0, 0.2457, 0], ["P", "4i", 0.2046, 0, 0.8396], ["Se", "4i", 0.1255, 0, 0.1568], ["Se", "4i", 0.3989, 0, 0.8004], ["Se", "8j", 0.1345, 0.2401, 0.6979]], "relaxed_in": "r²SCAN+rVV10", "starting_structure": "a calculated one, made by putting other elements into a structure from the Materials Project or the Crystallography Open Database and relaxing it with the learned potential PET-OMat"}, "values": {"sites": {"Cr": {"Vzz_1e21_V_per_m2": -2.52, "asymmetry": 0.2, "Vzz_axis": "towards a neighbouring Se", "isotope": "53Cr", "quadrupole_coupling_size_MHz": 9.16, "highest_NQR_line_MHz": 4.61}, "P": {"Vzz_1e21_V_per_m2": 2.1, "asymmetry": 0.67}, "Se1": {"Vzz_1e21_V_per_m2": 36.9, "asymmetry": 0.07}, "Se2": {"Vzz_1e21_V_per_m2": 39.3, "asymmetry": 0.2}, "Se3": {"Vzz_1e21_V_per_m2": 43.0, "asymmetry": 0.46}}}, "ground_state": {"method": "r²SCAN+rVV10", "program": "dft", "energy_above_hull_meV_per_atom": 0, "magnetic_order": "antiferromagnetic"}, "notes_on_the_results": {"notes": ["By Löwdin's projections, Cr's d orbitals hold 4.75 electrons, and dxy + dx²−y² − (dxz + dyz)/2 − dz² is −0.05, with z along the axis of Vzz. These counts move charge from anions to cations, so they compare only between sites with like neighbours, and to about 0.03 electron. A positive imbalance makes Vzz more positive, but uneven p orbitals, which aren't counted, often outweigh it."]}, "run_times": {"this_property": ["r²SCAN+rVV10 single point with electric field gradients (24 atoms, 98 k-points, spin-polarised): 60 s on 16 vCPUs (AMD EPYC).", "r²SCAN+rVV10 single point (24 atoms, 98 k-points, spin-polarised): 97 s on 16 vCPUs (AMD EPYC).", "Together these used 42 vCPU-minutes."]}}